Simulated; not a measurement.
{"formula": "Ca3Pt2Au", "space_group": "Cmmm", "property": "orbital make-up of the electronic states", "method": {"name": "r²SCAN, with Löwdin's projections of the states", "program": "our DFT code", "known_error": "In our tests on 61 crystals, our DFT code and VASP agreed within 0.05 eV on a centre and 1 point on a share nine times in ten, but another choice of orbitals often changes a share by 10 to 60% of itself, and typically moves a centre by 0.1 eV, or by 0.3 for an early metal's d and 0.7 for a metal's p."}, "notes": ["Our DFT code projects the states on free atoms' orbitals, made orthogonal by Löwdin's method, and our own script averages over energy, so counts and shares are approximate.", "A shell's centre is the mean energy of the middle 80% of its filled states, over all its element's atoms, and its marks are the means around their 10% and 90% points. Its count includes its share of the bonds, so a formally empty shell has one too.", "Energies are from the Fermi level, and states are counted down to −12 eV. A shell may have gaps between its marks, so its centre is a mean and needn't be a level. Weight in a distant band can pull a mark far out, and the centre too.", "Densities of states are of both spins, and are converged to about 5%, except beside narrow peaks and in dips. Those at the Fermi level are averaged over about 0.1 eV, so beside a steep edge they take in its tail.", "The empty d shell of Ca is projected on for the shares, and not for the counts.", "The d shell of Ca is wide enough to take in part of the neighbours' states, so its weight at the Fermi level can be too high.", "These states are calculated without spin–orbit coupling, which would split Au 5d and Pt 5d."], "caution": "Some of these results are doubtful; see the notes after them.", "structure": {"cell": {"a": 4.969, "b": 14.851, "c": 3.533}, "sites": [["Ca", "2a", 0, 0, 0], ["Ca", "4i", 0, 0.3272, 0], ["Pt", "4j", 0, 0.1635, 0.5], ["Au", "2c", 0.5, 0, 0.5]], "relaxed_in": "r²SCAN", "starting_structure": "a calculated one from the Alexandria database"}, "values": {"filled_shells": {"Pt 5d": {"electrons_per_atom": 9.5, "centre_eV": -2.77, "lower_mark_eV": -3.6, "upper_mark_eV": -1.9}, "Au 5d": {"electrons_per_atom": 9.8, "centre_eV": -4.87, "lower_mark_eV": -5.2, "upper_mark_eV": -4.0}}, "states_at_the_fermi_level_per_eV_per_atom": 0.28, "mean_states_per_eV_per_atom_in_ranges_from_the_fermi_level": {"−1.5 to 0 eV": 0.28, "−0.3 to 0 eV": 0.22, "0 to 0.3 eV": 0.41, "0 to 1.5 eV": 0.5}, "shares_at_the_fermi_level_percent": {"Ca 3d": 41, "Pt 5d": 10, "Au 5d": 2, "the rest": 47}, "states_at_the_fermi_level_per_eV_per_atom_of_its_element": {"Ca 3d": 0.23, "Pt 5d": 0.086, "Au 5d": 0.03}}, "ground_state": {"method": "r²SCAN", "program": "our DFT code", "energy_above_hull_meV_per_atom": 33, "magnetic_order": "none"}, "notes_on_the_results": {"notes": ["Within 1.5 eV of the Fermi level the density of states, per eV and atom and averaged over about 0.1 eV, is highest (0.58) at +0.85 eV. Within 1.5 eV of the Fermi level it is lowest (0.15) at −0.70 eV.", "The rest of the states lies in shells that aren't named, such as most elements' outer s, or in no orbital, as between the atoms. At the Fermi level it is so large that the named shells are a poor description. Most metals' empty p shells aren't projected on, so their neighbours' counts and shares take in part of that weight."]}, "run_times": {"this_property": ["Our DFT code, r²SCAN single point with density of states, 2 runs (6 atoms, 640 k-points, 3,724-point k-mesh for the density of states): 22 to 24 s each on 16 vCPUs (AMD EPYC).", "Of these, the runs added for the analysis of the shells (methods run: r²SCAN) used 5.9 vCPU-minutes.", "Of these, the runs added for the analysis of the Fermi level (methods run: r²SCAN) used 6.4 vCPU-minutes.", "A calculation may also rest on runs that weren't added for it."]}}